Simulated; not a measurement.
{"formula": "FeVO4", "space_group": "Cmcm", "property": "altermagnetism and spin splitting", "method": {"name": "r²SCAN+U (U = 2.5 eV on Fe and 1 eV on V)", "program": "dft", "known_error": "Its classing of a given order agreed with a second analysis for all 137 antiferromagnets in our tests, so it is as sure as the calculated order and structure."}, "notes": ["The remaining notes are on the crystal's structure and ground state.", "In our tests on oxides, the gap in r²SCAN with a U missed measured ones by 0.5 eV on average, and was about as often too wide as too narrow.", "r²SCAN+U can choose the wrong magnetic order, or give one to a crystal that really has none."], "structure": {"cell": {"a": 5.606, "b": 8.256, "c": 6.191}, "sites": [["Fe", "4a", 0, 0, 0], ["V", "4c", 0, 0.3573, 0.25], ["O", "8f", 0, 0.2382, 0.0341], ["O", "8g", 0.2363, 0.977, 0.25]], "relaxed_in": "r²SCAN+U (U = 2.5 eV on Fe and 1 eV on V)", "starting_structure": "a measured one from the Crystallography Open Database"}, "values": {"is_altermagnet": false, "largest_spin_moment_within_a_sphere_μB": 3.99, "best_other_order_less_best_altermagnet_meV_per_magnetic_atom": -2.8}, "measured": ["Measured on FeVO4 (P-1): ordered moment 4.51 μB (for Fe, the largest of three sites, along the ellipse's major axis, at 2 K, by neutron diffraction)."], "ground_state": {"method": "r²SCAN+U", "program": "dft", "energy_above_hull_meV_per_atom": 4, "magnetic_order": "antiferromagnetic"}, "notes_on_the_results": {"notes": ["In the calculated order, spins are opposed in all of the Fe–Fe pairs at 3.10 Å. The real crystal's pattern can be another.", "It isn't an altermagnet, since a translation takes one spin's atoms to the other's, which makes the two spins' bands the same at every k-point. Of the orders that were searched, the best altermagnet lies 2.8 meV per Fe higher. That compares the best order of each sort on the structure and k-points of the search's rougher runs, and so leaves out what each gains by relaxing."]}}